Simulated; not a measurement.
{"film": "amorphous In–Zn oxide (In:Zn = 1:1)", "defect": "one added H", "series": "Added H atoms in amorphous In–Zn oxide (In:Zn = 1:1), from site to site", "method": "Plane-wave PAW DFT in our DFT code, at the one k-point (¼, ¼, ¼) and at the film's own fixed lattice. r²SCAN found the structures, with the middle of a smooth cutoff at 330 eV in the searches and then at 540 eV. HSE06, DD-PBE0 and HISS are single points at those structures, at 510 eV. DD-PBE0 has 1/ε∞ = 0.248 of exact exchange, by the film's calculated ε∞, and HISS is a double range-separated hybrid. An even number of electrons was relaxed without spin, and then tested for a lower magnetic state in r²SCAN, but in the hybrids only at saddles with a narrow gap. \"HSE06, relaxed\" is no single point, but has each structure converged again in HSE06. At each charge DFT relaxed starting structures about the site, and for a full shell that stayed there a learned potential proposed more. The lowest form at the site was taken, which needn't be the lowest in the cell. Where hops were searched, it then settled, step by step, into any lower minimum that it reaches with its electrons kept, either over less than 0.2 eV or, if that minimum is no hop away, by a way no higher than its lowest hop. Values are for the settled form unless they say otherwise. H was searched throughout one sphere, of radius 3.5 Å about an O, so its forms lie at different places. At +1 it's a hydroxyl. At −1 it was searched as H⁻ on metal, and separately as a hydroxyl beside two electrons that metals trap within 4.2 Å of the H, and a level takes the lower of those in each method unless it says otherwise. That second search mostly began by drawing two metals together as the O between them made way. It had no learned potential, hops or settling, so how fast its form arises is unknown, and charge 0 wasn't started from it. A hop moves an O or H by over 1.5 Å to another site, or changes what an H is bonded to. It keeps any trapped electrons at every minimum and saddle on its way, and in r²SCAN has a barrier back of at least 0.15 eV. Its barrier is r²SCAN's highest saddle over the start, with no zero-point energy or correction for images. Where it has several, those within 0.1 eV of that one were tested too, and some lower ones, as where its prefactor is large. Its rate adds the waiting time over any of them that lengthens the wait by a quarter or more in some method. An untested one may still be the slowest. A rate is along that one way, and counts no time in any minimum but the start. A hop's end may fall further. A single hop may be undone, so these aren't the activation energies of diffusion. Climbing-image nudged elastic bands (NEBs) ran towards the likeliest neighbouring minima. A saddle was sought at each hump, and any that converged was relaxed down both sides, until saddles, or NEBs with no hump, joined the two ends, or a few rounds had run. The lowest hops found are given, with each sort of end in turn. Rates are from harmonic transition-state theory with quantum modes and no thermal expansion, times Skodje and Truhlar's tunnelling factor for a parabolic barrier. A prefactor is one saddle's rate divided by exp(−barrier/kT), so it includes the zero-point energy, which the barrier leaves out. Every method's rate has r²SCAN's prefactor, in which any other mode within 15 cm⁻¹ of zero counts as 15. The modes are the whole cell's, at the lower cutoff. Structures and charges are r²SCAN's. In, Ga and Zn count as bonded to O within 2.65, 2.35 and 2.5 Å, and to H within 2.45, 2.2 and 2.25. A bond to O is broken or made if it passes that by 0.15 Å on both sides. Coordinates are in Å from the O, the vacant site, the H or the middle of two H.", "film's_making": "The film is modelled by 7 cubic, periodic and stoichiometric cells of 162 atoms, with no surface and no hydrogen of their own. A learned potential cooled each from a melt, at 10 K/ps from 1,900 to 700 K, at no pressure. 5 more of this film's cells were dropped for beginning to crystallise. r²SCAN relaxed the cells to zero pressure, though a cube keeps a shear stress of about 1 GPa, and aged them: it put a vacancy (neutral, and +2) or a proton at each O, or a hydride beside each metal atom, relaxed, undid that and relaxed again, and kept any form that was over 0.04 eV lower with no O–O or metal–metal bond. A wider search can still find lower ones. A sputtered or ALD film isn't made so, and its structure may differ.", "known_errors": "At 34 sites r²SCAN's search was repeated with twice the effort and another seed. Of their 50 lowest barriers, 37 stayed within 0.05 eV. The rest moved by a median of 24%, and three several-fold, mostly as the defect began in another form. At the full cutoff and with opposite finite differences, 12 hops' r²SCAN prefactors moved by 0.08 of a decade (root mean square; 20%), but the harmonic approximation itself wasn't tested. Converged again in cells eight times as large, in r²SCAN at the lower cutoff, 61 barriers moved by 0.10 eV (root mean square; 12% of their mean), and most where the defect rearranges the film widely. Nine more had saddles whose filled level lay over r²SCAN's conduction edge or within 0.3 eV of it, and at least four of those ionised. Even with their electrons kept at the defect, the nine fell by 25% on average (17% in HSE06 at those structures), and two by over 75%. At the same structures, 31 r²SCAN barriers differed in VASP by 0.05 eV (root mean square; 6%). Against the RPA at the same structures, 36 barriers of defects with H were on average 12% lower in r²SCAN, and 7 to 8% in HSE06 and DD-PBE0, while HISS's scattered by 12%. For 24 of bare vacancies, the root mean square difference was 5% in HSE06 and DD-PBE0, 10% in r²SCAN and 14% in HISS. ", "lab_check": "We found no measurement of single hops in a film, or of H⁻'s, so only H⁺'s long-range diffusion was tested. For H⁺ in crystalline In₂O₃, HSE06's diffusivity at 450 °C was 6 times the measured one, within our bar of 30 times, but its activation energy was 44% (0.21 eV) too high, which misses our bar of 25%. In amorphous InGaZnO₄, HSE06's diffusivity (a geometric mean of eight cells) was off from four measured ones by a factor of 12 (from the logarithms' root mean square), within the bar of 30, being about 12 times too low at 100 °C and 19 times too high at 400. Its activation energy was 54% (0.44 eV) over the slope through those four, which misses the bar of 25%, and the other methods' were 46 to 68% over. The search was widened after the first comparison, in which HSE06 had a factor of 14 and 61%. The four are from one study, by way of a later paper's figure, of films rich in H whose ratio we took to be 1:1:1, and don't lie on one line: deuterium's slope up to 200 °C is 0.89 eV, and H's from 300 °C is 1.29. In crystalline ZnO, where we set no bar as measured slopes disagree, HSE06's diffusivity at 300 °C was about 85 times two measured ones, which traps may lower. Models of films' anneals and transistors' drift that were built on like calculations have missed their tests against measurements.", "cell": {"atoms": "In36 Zn36 O90", "side_Å": 12.78, "film's_density_g/cm³": 6.32}, "site": "cell 6, site 148, an O that was chosen at random, apart from its cell's others", "charges": [{"charge": "+1", "start": {"hydrogen_is": "a hydroxyl", "hydrogen": [{"nearest_O_Å": 0.987, "next_O_Å": 1.81, "between_those_O_Å": 2.77, "nearest_O's_metals": "In at 2.19 Å (5 O), In at 2.27 Å (6 O), In at 2.29 Å (6 O)", "Bader_charge_e": 0.62}]}, "search": "18 relaxations at neighbouring places, 30 NEBs and 30 saddles, after pooling with another search in this cell", "hops": [{"hop": "the proton moves to another O", "saddles_on_the_way": 2, "at_the_highest": "H turns on its O", "H_moves_Å": [2.81], "film's_change": {"furthest_move": "Zn by 1.09 Å", "move_over_0.5_Å": "3 Zn, 2 In and 2 O", "bonds_broken": "4 In–O and 3 Zn–O", "bonds_made": "2 In–O and 3 Zn–O"}, "saddle": {"its_unstable_mode_moves_most": "H", "hydrogen": [{"nearest_O_Å": 0.974, "next_O_Å": 2.15, "between_those_O_Å": 2.9, "nearest_O's_metals": "Zn at 1.96 Å (4 O), In at 2.11 Å (6 O), In at 2.48 Å (5 O)", "Bader_charge_e": 0.59}], "atoms_within_3.5_Å_of_the_moving_H_xyz": "H 0.00 0.00 0.00; O 0.55 -0.79 -0.16; O -0.12 1.90 -1.00; Zn 0.86 -0.29 -2.03; In 1.61 -1.01 1.66; O -0.67 -0.73 2.35; In -2.41 -0.16 1.34; Zn -2.02 1.77 -1.51; O -2.53 -1.81 -0.07; O 2.73 0.30 -1.57; O -2.40 0.14 -2.30; In 0.80 -3.22 -0.58; Zn 2.60 2.13 -0.80; O 0.74 -2.30 -2.53", "imaginary_wavenumber_cm⁻¹": 204}, "end": {"hydrogen_is": "a hydroxyl", "hydrogen": [{"nearest_O_Å": 1.022, "next_O_Å": 1.56, "between_those_O_Å": 2.52, "nearest_O's_metals": "Zn at 1.97 Å (4 O), In at 2.11 Å (6 O)", "Bader_charge_e": 0.62}]}, "end_over_the_start_eV": {"r²SCAN": 0.52, "HSE06": 0.56, "DD-PBE0": 0.56, "HISS": 0.64, "HSE06, relaxed": 0.54}, "barrier_eV": {"r²SCAN": 0.74, "HSE06": 0.8, "DD-PBE0": 0.8, "HISS": 0.83, "HSE06, relaxed": 0.8}, "barrier's_range_across_methods": {"eV": 0.09, "percent_of_their_mean": 12}, "zero-point_change_eV": 0.0, "rates": {"100 °C": {"prefactor_THz": 34.0, "log10_of_the_rate_per_second": {"r²SCAN": 3.6, "HSE06": 2.8, "DD-PBE0": 2.8, "HISS": 2.3, "HSE06, relaxed": 2.7}, "range_in_decades": 1.3, "H's_rate_over_D's": 1.2}, "250 °C": {"prefactor_THz": 36.0, "log10_of_the_rate_per_second": {"r²SCAN": 6.4, "HSE06": 5.9, "DD-PBE0": 5.9, "HISS": 5.6, "HSE06, relaxed": 5.9}, "range_in_decades": 0.9, "H's_rate_over_D's": 1.1}, "400 °C": {"prefactor_THz": 38.0, "log10_of_the_rate_per_second": {"r²SCAN": 8.1, "HSE06": 7.6, "DD-PBE0": 7.6, "HISS": 7.4, "HSE06, relaxed": 7.6}, "range_in_decades": 0.7, "H's_rate_over_D's": 1.1}}}, {"hop": "the proton moves to another O", "saddles_on_the_way": 1, "H_moves_Å": [1.93], "film's_change": {"furthest_move": "Zn by 1.07 Å", "move_over_0.5_Å": "2 Zn, 1 In and 1 O", "bonds_broken": "2 In–O and 2 Zn–O", "bonds_made": "1 In–O and 2 Zn–O"}, "saddle": {"its_unstable_mode_moves_most": "H", "hydrogen": [{"nearest_O_Å": 1.228, "next_O_Å": 1.24, "between_those_O_Å": 2.39, "nearest_O's_metals": "Zn at 1.95 Å (4 O), Zn at 1.99 Å (4 O), In at 2.13 Å (5 O)", "Bader_charge_e": 0.61}], "atoms_within_3.5_Å_of_the_moving_H_xyz": "H 0.00 0.00 0.00; O -0.19 0.83 -0.89; O -0.40 -0.66 0.98; In -2.15 0.21 -0.33; In -0.21 0.80 2.51; Zn 0.03 2.67 -0.30; O 2.54 -0.07 1.08; Zn 0.52 0.78 -2.74; O -0.36 -2.22 -1.91; Zn 2.75 1.02 -0.44; O -2.22 1.62 1.22; Zn -0.52 -3.22 -0.36; O 1.93 2.83 0.16; O 2.77 -1.43 -1.46; In -1.67 -2.06 2.21; In 2.71 -2.09 0.56", "imaginary_wavenumber_cm⁻¹": 1171}, "end": {"hydrogen_is": "a hydroxyl", "hydrogen": [{"nearest_O_Å": 0.977, "next_O_Å": 2.09, "between_those_O_Å": 2.71, "nearest_O's_metals": "Zn at 1.98 Å (4 O), Zn at 2.04 Å (4 O), In at 2.18 Å (5 O)", "Bader_charge_e": 0.6}]}, "end_over_the_start_eV": {"r²SCAN": 0.47, "HSE06": 0.51, "DD-PBE0": 0.51, "HISS": 0.57, "HSE06, relaxed": 0.5}, "barrier_eV": {"r²SCAN": 0.85, "HSE06": 0.9, "DD-PBE0": 0.91, "HISS": 1.04, "HSE06, relaxed": 0.89}, "barrier's_range_across_methods": {"eV": 0.19, "percent_of_their_mean": 21}, "zero-point_change_eV": -0.12, "rates": {"100 °C": {"prefactor_THz": 2400.0, "log10_of_the_rate_per_second": {"r²SCAN": 3.9, "HSE06": 3.2, "DD-PBE0": 3.1, "HISS": 1.3, "HSE06, relaxed": 3.4}, "range_in_decades": 2.6, "H's_rate_over_D's": 5.7}, "250 °C": {"prefactor_THz": 590.0, "log10_of_the_rate_per_second": {"r²SCAN": 6.5, "HSE06": 6.1, "DD-PBE0": 6.0, "HISS": 4.7, "HSE06, relaxed": 6.2}, "range_in_decades": 1.8, "H's_rate_over_D's": 3.2}, "400 °C": {"prefactor_THz": 300.0, "log10_of_the_rate_per_second": {"r²SCAN": 8.1, "HSE06": 7.7, "DD-PBE0": 7.7, "HISS": 6.7, "HSE06, relaxed": 7.8}, "range_in_decades": 1.4, "H's_rate_over_D's": 2.4}}}, {"hop": "the proton moves to another O", "saddles_on_the_way": 2, "H_moves_Å": [2.9], "film's_change": {"furthest_move": "Zn by 1.04 Å", "move_over_0.5_Å": "2 Zn, 1 In and 1 O", "bonds_broken": "3 In–O and 2 Zn–O", "bonds_made": "1 In–O and 2 Zn–O"}, "saddle": {"its_unstable_mode_moves_most": "H", "hydrogen": [{"nearest_O_Å": 1.148, "next_O_Å": 1.28, "between_those_O_Å": 2.42, "nearest_O's_metals": "Zn at 1.91 Å (4 O), In at 2.11 Å (5 O), In at 2.53 Å (6 O)", "Bader_charge_e": 0.61}], "atoms_within_3.5_Å_of_the_moving_H_xyz": "H 0.00 0.00 0.00; O -0.05 0.56 1.00; O 0.14 -0.80 -0.99; Zn 0.07 2.12 -0.10; In 0.40 -1.93 0.93; O 2.33 -1.31 0.49; In 2.22 -0.89 -1.73; O 2.10 2.18 -0.07; In 0.77 0.53 2.94; O -0.30 2.47 -2.01; In -1.03 -1.54 -2.62; O -1.49 -2.72 1.00; O 0.13 -1.54 3.04; O -3.19 -0.06 1.30; Zn -2.99 -1.79 0.21", "imaginary_wavenumber_cm⁻¹": 560}, "end": {"hydrogen_is": "a hydroxyl", "hydrogen": [{"nearest_O_Å": 0.968, "next_O_Å": 2.42, "between_those_O_Å": 3.21, "nearest_O's_metals": "In at 2.15 Å (6 O), In at 2.23 Å (5 O), In at 2.38 Å (6 O)", "Bader_charge_e": 0.57}]}, "end_over_the_start_eV": {"r²SCAN": 0.47, "HSE06": 0.49, "DD-PBE0": 0.49, "HISS": 0.43, "HSE06, relaxed": 0.48}, "barrier_eV": {"r²SCAN": 1.0, "HSE06": 1.01, "DD-PBE0": 1.02, "HISS": 1.05, "HSE06, relaxed": 1.01}, "barrier's_range_across_methods": {"eV": 0.05, "percent_of_their_mean": 5}, "zero-point_change_eV": -0.09, "rates": {"100 °C": {"prefactor_THz": 130.0, "log10_of_the_rate_per_second": {"r²SCAN": 0.5, "HSE06": 0.4, "DD-PBE0": 0.3, "HISS": -0.1, "HSE06, relaxed": 0.5}, "range_in_decades": 0.7, "H's_rate_over_D's": 3.1}, "250 °C": {"prefactor_THz": 58.0, "log10_of_the_rate_per_second": {"r²SCAN": 4.1, "HSE06": 4.0, "DD-PBE0": 3.9, "HISS": 3.6, "HSE06, relaxed": 4.1}, "range_in_decades": 0.5, "H's_rate_over_D's": 2.3}, "400 °C": {"prefactor_THz": 37.0, "log10_of_the_rate_per_second": {"r²SCAN": 6.1, "HSE06": 6.0, "DD-PBE0": 5.9, "HISS": 5.7, "HSE06, relaxed": 6.0}, "range_in_decades": 0.4, "H's_rate_over_D's": 2.0}}}, {"hop": "the proton moves to another O", "saddles_on_the_way": 1, "H_moves_Å": [2.76], "film's_change": {"furthest_move": "Zn by 1.11 Å", "move_over_0.5_Å": "1 Zn, 1 In and 1 O", "bonds_broken": "2 In–O and 1 Zn–O", "bonds_made": "1 Zn–O"}, "saddle": {"its_unstable_mode_moves_most": "H", "hydrogen": [{"nearest_O_Å": 1.238, "next_O_Å": 1.25, "between_those_O_Å": 2.46, "nearest_O's_metals": "Zn at 1.90 Å (4 O), In at 2.16 Å (6 O), In at 2.64 Å (6 O)", "Bader_charge_e": 0.61}], "atoms_within_3.5_Å_of_the_moving_H_xyz": "H 0.00 0.00 0.00; O -0.29 -0.54 -1.07; O -0.08 0.47 1.15; Zn -0.20 -2.20 -0.14; In -1.67 1.50 -0.12; O -0.09 2.49 -0.90; O 1.54 -2.18 0.88; In -1.31 -0.80 2.43; O -2.89 0.22 1.17; O -1.47 -2.51 1.27; In -1.89 -0.79 -2.51; In 3.06 -0.78 0.75; In 0.21 2.06 2.58; O 2.86 1.24 1.31; Zn 0.88 2.15 -2.50; O 3.20 -0.12 -1.26", "imaginary_wavenumber_cm⁻¹": 1210}, "end": {"hydrogen_is": "a hydroxyl", "hydrogen": [{"nearest_O_Å": 0.974, "next_O_Å": 2.34, "between_those_O_Å": 3.22, "nearest_O's_metals": "Zn at 1.93 Å (4 O), In at 2.21 Å (6 O)", "Bader_charge_e": 0.59}]}, "end_over_the_start_eV": {"r²SCAN": 0.52, "HSE06": 0.5, "DD-PBE0": 0.51, "HISS": 0.5, "HSE06, relaxed": 0.49}, "barrier_eV": {"r²SCAN": 1.09, "HSE06": 1.12, "DD-PBE0": 1.13, "HISS": 1.21, "HSE06, relaxed": 1.1}, "barrier's_range_across_methods": {"eV": 0.12, "percent_of_their_mean": 11}, "zero-point_change_eV": -0.11, "rates": {"100 °C": {"prefactor_THz": 2200.0, "log10_of_the_rate_per_second": {"r²SCAN": 0.6, "HSE06": 0.2, "DD-PBE0": 0.0, "HISS": -1.0, "HSE06, relaxed": 0.4}, "range_in_decades": 1.7, "H's_rate_over_D's": 6.7}, "250 °C": {"prefactor_THz": 490.0, "log10_of_the_rate_per_second": {"r²SCAN": 4.2, "HSE06": 3.9, "DD-PBE0": 3.8, "HISS": 3.0, "HSE06, relaxed": 4.1}, "range_in_decades": 1.2, "H's_rate_over_D's": 3.4}, "400 °C": {"prefactor_THz": 250.0, "log10_of_the_rate_per_second": {"r²SCAN": 6.2, "HSE06": 6.0, "DD-PBE0": 5.9, "HISS": 5.3, "HSE06, relaxed": 6.1}, "range_in_decades": 0.9, "H's_rate_over_D's": 2.5}}}]}, {"charge": "−1", "start": {"hydrogen_is": "H on metal", "hydrogen": [{"nearest_O_Å": 2.595, "its_metals": "Zn at 1.70 Å (3 O), Zn at 1.71 Å (3 O), Zn at 2.13 Å (5 O)", "Bader_charge_e": -0.44}]}, "search": "41 relaxations at neighbouring places, 20 NEBs and 26 saddles", "ionising": "It can give electrons to the conduction band, as it becomes a hydroxyl. In r²SCAN the lowest such way found has its top 0.73 eV over the start. That is only an upper bound, and has no rate, since the band lies well over its true edge at this k-point. That way is lower than any hop that was found at this charge, so in r²SCAN it would probably ionise first.", "hops": [{"hop": "H moves among the metals", "saddles_on_the_way": 2, "H_moves_Å": [3.15], "film's_change": {"furthest_move": "Zn by 1.96 Å", "move_over_0.5_Å": "2 Zn, 1 O and 1 In", "bonds_broken": "2 In–O and 3 Zn–O", "bonds_made": "1 In–O and 3 Zn–O"}, "saddle": {"its_unstable_mode_moves_most": "H", "hydrogen": [{"nearest_O_Å": 2.211, "its_metals": "Zn at 1.51 Å (2 O)", "Bader_charge_e": -0.32}], "atoms_within_3.5_Å_of_the_moving_H_xyz": "H 0.00 0.00 0.00; Zn 0.32 1.06 -1.02; O -1.96 -0.56 0.85; O 0.90 -2.17 -0.06; In -1.06 0.99 2.08; Zn -1.15 -2.32 0.03; Zn -2.41 -0.18 -1.03; O 1.92 0.51 -1.95; O 0.95 1.79 1.94; Zn 0.78 -1.92 1.95; In 2.51 -1.14 -0.87; O -0.52 2.55 -1.66; O 0.02 -0.57 3.12", "imaginary_wavenumber_cm⁻¹": 193}, "end": {"hydrogen_is": "H on metal", "hydrogen": [{"nearest_O_Å": 2.478, "its_metals": "Zn at 1.69 Å (3 O), In at 2.05 Å (4 O)", "Bader_charge_e": -0.44}]}, "end_over_the_start_eV": {"r²SCAN": -0.12, "HSE06": -0.17, "DD-PBE0": -0.17, "HISS": -0.2, "HSE06, relaxed": -0.17}, "barrier_eV": {"r²SCAN": 0.77, "HSE06": 0.82, "DD-PBE0": 0.82, "HISS": 0.81, "HSE06, relaxed": 0.83}, "barrier's_range_across_methods": {"eV": 0.06, "percent_of_their_mean": 8}, "zero-point_change_eV": 0.0, "rates": {"100 °C": {"prefactor_THz": 6.6, "log10_of_the_rate_per_second": {"r²SCAN": 2.4, "HSE06": 1.7, "DD-PBE0": 1.7, "HISS": 1.9, "HSE06, relaxed": 1.6}, "range_in_decades": 0.9, "H's_rate_over_D's": 1.2}, "250 °C": {"prefactor_THz": 7.4, "log10_of_the_rate_per_second": {"r²SCAN": 5.5, "HSE06": 4.9, "DD-PBE0": 4.9, "HISS": 5.1, "HSE06, relaxed": 4.8}, "range_in_decades": 0.6, "H's_rate_over_D's": 1.1}, "400 °C": {"prefactor_THz": 8.0, "log10_of_the_rate_per_second": {"r²SCAN": 7.1, "HSE06": 6.7, "DD-PBE0": 6.7, "HISS": 6.9, "HSE06, relaxed": 6.7}, "range_in_decades": 0.5, "H's_rate_over_D's": 1.1}}}, {"hop": "H moves among the metals", "saddles_on_the_way": 3, "H_moves_Å": [3.5], "film's_change": {"furthest_move": "Zn by 2.10 Å", "move_over_0.5_Å": "1 Zn, 2 O and 1 In", "bonds_broken": "2 In–O and 2 Zn–O", "bonds_made": "1 In–O and 3 Zn–O"}, "saddle": {"its_unstable_mode_moves_most": "H", "hydrogen": [{"nearest_O_Å": 2.346, "its_metals": "Zn at 2.01 Å (5 O), In at 2.24 Å (4 O)", "Bader_charge_e": -0.44}], "atoms_within_3.5_Å_of_the_moving_H_xyz": "H 0.00 0.00 0.00; Zn -1.37 -0.55 1.36; In 2.02 0.06 0.95; O 0.57 -0.93 2.08; O 1.57 1.96 0.25; O 0.38 -2.31 -1.08; O -2.67 -0.07 -0.67; O -1.50 1.36 2.01; Zn 0.12 2.44 1.48; O 0.10 1.11 -2.78; Zn -2.45 1.75 0.22; O -1.43 -2.60 0.84; In 0.63 -2.86 1.06; In -1.88 -2.21 -1.14; In 0.74 -1.02 -2.87; In 2.00 1.85 -2.03; In -2.02 0.68 -2.76", "imaginary_wavenumber_cm⁻¹": 341}, "end": {"hydrogen_is": "H on metal", "hydrogen": [{"nearest_O_Å": 2.151, "its_metals": "In at 1.75 Å (4 O), In at 2.28 Å (6 O)", "Bader_charge_e": -0.39}]}, "end_over_the_start_eV": {"r²SCAN": 0.16, "HSE06": 0.05, "DD-PBE0": 0.05, "HISS": 0.01, "HSE06, relaxed": 0.03}, "barrier_eV": {"r²SCAN": 0.81, "HSE06": 0.83, "DD-PBE0": 0.84, "HISS": 0.97, "HSE06, relaxed": 0.82}, "barrier's_range_across_methods": {"eV": 0.17, "percent_of_their_mean": 20}, "zero-point_change_eV": -0.09, "rates": {"100 °C": {"prefactor_THz": 95.0, "log10_of_the_rate_per_second": {"HSE06": 2.8, "DD-PBE0": 2.7, "HISS": 0.8, "HSE06, relaxed": 2.9}, "range_in_decades": 2.1, "H's_rate_over_D's": 2.0}, "250 °C": {"prefactor_THz": 56.0, "log10_of_the_rate_per_second": {"HSE06": 5.8, "DD-PBE0": 5.7, "HISS": 4.4, "HSE06, relaxed": 5.9}, "range_in_decades": 1.5, "H's_rate_over_D's": 1.6}, "400 °C": {"prefactor_THz": 44.0, "log10_of_the_rate_per_second": {"HSE06": 7.4, "DD-PBE0": 7.4, "HISS": 6.4, "HSE06, relaxed": 7.5}, "range_in_decades": 1.2, "H's_rate_over_D's": 1.5}}, "notes": ["At the saddle, in r²SCAN, the highest filled level lies over the conduction edge or within 0.3 eV of it, so in a larger cell the band may take its electrons."]}]}], "note_on_the_runs": "A run of rough relaxations has up to four, with the time of all and the steps of the longest.", "run_times": ["rough r²SCAN relaxations of a search, in our DFT code, 17 runs (163 atoms): 138 to 644 s each on 8 vCPUs (AMD EPYC, Intel Xeon).", "rough r²SCAN bands, with their saddles and descents, in our DFT code, 50 runs (163 atoms): 145 to 2,228 s each on 8 vCPUs (AMD EPYC, Intel Xeon).", "a rough r²SCAN saddle and its descents, in our DFT code, 3 runs (163 atoms): 494 to 1,061 s each on 4 vCPUs (Intel Xeon).", "r²SCAN saddle search and single point, in our DFT code, 7 runs (163 atoms): 269 to 398 s each on 8 vCPUs (AMD EPYC, AMD EPYC 9755).", "single points in HSE06, DD-PBE0, HISS, with the search for lower states, in our DFT code, 2 runs (163 atoms): 37 to 38 s each on one H100.", "HSE06 saddle search and single point, in our DFT code (163 atoms): 28 s on one H100.", "r²SCAN relaxation and single point, in our DFT code, 6 runs (163 atoms): 204 to 347 s each on 8 vCPUs (AMD EPYC, AMD EPYC 9755, Intel Xeon).", "HSE06 relaxation and single point, in our DFT code (163 atoms): 21 s on one H100.", "the whole cell's rough r²SCAN force constants, by finite differences, in our DFT code, 7 runs (163 atoms): 150 to 189 s each on one H200.", "the whole cell's rough r²SCAN force constants, by finite differences, in our DFT code (163 atoms): 161 s on one H100.", "single points in HSE06, DD-PBE0, HISS, with the search for lower states, in our DFT code, 10 runs (163 atoms): 35 to 89 s each on one H200.", "HSE06 saddle search and single point, in our DFT code, 5 runs (163 atoms): 24 to 36 s each on one H200.", "HSE06 relaxation and single point, in our DFT code, 5 runs (163 atoms): 19 to 28 s each on one H200."]}